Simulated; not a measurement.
{"series": "Guests making the same hops into vacancies of amorphous Ta₄N₅, in which only the guest changes", "guest": "La", "host": "amorphous Ta₄N₅", "what": "One La atom on a site of Ta, hopping into a vacancy of that site's element beside it. A real glass needn't diffuse by vacancies, which can close up, above all when it's warm.", "method": "Plane-wave PAW DFT in our DFT code, in neutral cells at the host's own lattice, with a Gaussian smearing of 0.1 eV and no vibrational terms. r²SCAN relaxed the atoms to about 0.025 eV/Å, and ran climbing-image elastic bands to 0.06, at the one k-point (¼, ¼, ¼) and without the program's default test that a top has only one unstable direction. Its energies are single points with a search for lower electronic states, on a shifted 2×2×2 mesh, with a smooth cutoff centred on 510 eV, and are extrapolated to no smearing. PBEsol and RPBE have the same structures, scaled to the host's volume in that functional, with no relaxation or search of their own, so a very low barrier can come out negative. They start from r²SCAN's state, or for a foreign guest from V to Ni afresh, with a moment on it.", "search": "The learned potential PET-MAD-S 1.6 tried 24 random vacancies, each with up to three of its nearest like atoms. 24 stayed open at both ends of a hop with a barrier, and each took its easiest such hop. r²SCAN ran 12 of them for the host's own atom, and these are among those that it confirmed. So they aren't a fair sample of all its sites, and probably favour that atom over a guest. A guest starts from that atom's band. The potential also relaxed three bowed paths for it, and r²SCAN ran the lowest that went another way, if that was about as low. Other neighbours' hops, and the vacancy's way back round the guest, weren't tried.", "definitions": "The substitution energy is that of exchanging a host atom for the guest, with both elements as reservoirs. It and the binding count from any lower state to which the host relaxed once its atom was put back (host_settled_by_eV). A vacancy's formation energy is against its own element too. The binding is positive where the guest makes the vacancy cheaper to form. The barrier is the path's top over its start. The activation over the host's own atom is the guest's barrier, less that atom's on the same hop and less the binding. An element's reference is its crystal, relaxed in each functional: double hexagonal close-packed La; body-centred cubic Ta. A rate is (kT/h) exp(−barrier/kT), with that prefactor assumed, for a guest that is already at the start. It ignores the hop back, and so is no rate of diffusion. Neighbours lie within 0.45 Å of the sum of the two covalent radii. Charges and volumes are Bader's, and are null where the program warned of unstable basins at or beside the guest, and for Be, whose charges proved erratic. Moments are Hirshfeld's, and in a host that is otherwise no magnet a small one on the cell alone may be an artefact. atoms_near lists those within 3.6 Å of the guest, by their x, y and z from it in Å. band is at the one k-point, and gives each image's distance of the guest from its start in Å, and its energy in eV. Of the other bands, an unfinished one was usually stopped as too high, so its top is no saddle, and one to no well ends under 0.05 eV below its top. band's_warnings are the program's own codes. estimated_change_at_a_relaxed_volume_eV comes from the pressures and the bulk modulus, and isn't included in any value.", "lab_check": "This sort of host hasn't been checked. In metallic glasses, changes between guests in the main method's mean activation over the host's own atom missed those in measured activation energies of diffusion by 105% of their size.", "known_errors": "Sites differ, and one guest's barriers in one host scatter by a median 60% of their mean. A missed path leaves a barrier too high. Twice as many bowed paths from another seed moved 48 barriers by a mean of 0.000 eV (0.0% of their mean size). Going from the one k-point to the mesh moved 1309 barriers of voids and vacancies by a mean of 0.05 eV (5% of their mean size), and a 3×3×3 mesh then moved 16 voids' barriers by a mean of 0.02 eV (1% of their mean size). VASP's r²SCAN, on the same structures, differed from 23 barriers by a mean of 0.005 eV (0.5% of their mean size). The test of a top's order left 13 voids' barriers unchanged, 12 of them in metallic glasses. Three more, in trial cells of nitrides, gave no comparison, as the repeat found a lower start. No larger cell was tried.", "the_host": {"cells": "3 periodic cells with no surface, chosen from four or five for a low energy and no strong Bragg peak, though so small a cell can be partly ordered or demixed. Learned potentials quenched them from the melt (NEP89, under 1 GPa, at about 600 K/ps), with springs to keep hot anions from pairing. The learned PET-MAD-S 1.6 annealed each briefly and kept whichever of 330 or more local disturbances, swaps of unlike atoms among them, lowered it, and r²SCAN relaxed it to about zero stress. Such a glass can still settle further, and a deposited film can be more porous, less pure or crystalline.", "atoms_in_a_cell": {"N": 65, "Ta": 52}, "in_r²SCAN_without_spin": {"density_g_cm3": 12.26, "one_cell's_rough_bulk_modulus_GPa": 240, "states_at_the_Fermi_level_per_eV_and_atom": 0.22, "mean_Bader_charges_e": {"N": -1.66, "Ta": 2.08}}}, "over_the_hops": {"on_Ta_sites": {"substitution_energy_eV": {"count": 4, "mean": {"r²SCAN": 0.11, "PBEsol": 0.19, "RPBE": 0.08}, "r²SCAN's_range": [-1.87, 1.42], "r²SCAN's_standard_error": 0.71, "methods'_agreement_beyond_0.05_eV": {"on_each_member's_sign": {"agree": 3, "disagree": 0, "too_close_to_tell": 1}, "on_each_pair's_order": {"agree": 6, "disagree": 0}}}, "binding_to_the_vacancy_eV": {"count": 2, "mean": {"r²SCAN": 0.44, "PBEsol": 0.46, "RPBE": 0.43}, "r²SCAN's_range": [-0.48, 1.37], "r²SCAN's_standard_error": 0.92, "methods'_agreement_beyond_0.05_eV": {"on_each_member's_sign": {"agree": 2, "disagree": 0}, "on_each_pair's_order": {"agree": 1, "disagree": 0}}}, "barrier_eV": {"count": 3, "mean": {"r²SCAN": 1.19, "PBEsol": 1.27, "RPBE": 1.06}, "r²SCAN's_range": [0.07, 3.15], "r²SCAN's_standard_error": 0.98, "methods'_agreement_beyond_0.05_eV": {"on_each_member's_sign": {"agree": 2, "disagree": 0, "too_close_to_tell": 1}, "on_each_pair's_order": {"agree": 3, "disagree": 0}}}, "activation_over_the_host's_own_atom_eV": {"count": 2, "mean": {"r²SCAN": -0.05, "PBEsol": -0.07, "RPBE": -0.15}, "r²SCAN's_range": [-2.35, 2.24], "r²SCAN's_standard_error": 2.29, "methods'_agreement_beyond_0.05_eV": {"on_each_member's_sign": {"agree": 2, "disagree": 0}, "on_each_pair's_order": {"agree": 1, "disagree": 0}}}}}, "hops": [{"hop": 1, "cell": 1, "between_sites_of": "Ta", "barrier_eV": {"r²SCAN": 0.36, "PBEsol": 0.43, "RPBE": 0.43}, "end_over_start_eV": {"r²SCAN": -0.34, "PBEsol": -0.31, "RPBE": -0.18}, "substitution_energy_eV": {"r²SCAN": 0.81, "PBEsol": 1.11, "RPBE": 0.69}, "binding_to_the_vacancy_eV": {"r²SCAN": 1.37, "PBEsol": 1.44, "RPBE": 1.18}, "activation_over_the_host's_own_atom_eV": {"r²SCAN": -2.35, "PBEsol": -2.5, "RPBE": -2.09}, "barrier_of_the_host's_own_atom_eV": {"r²SCAN": 1.34, "PBEsol": 1.49, "RPBE": 1.34}, "vacancy's_formation_energy_with_no_guest_eV": {"PBEsol": 1.95, "RPBE": 0.97}, "log10_of_the_hop's_rate_per_s": {"100 °C": {"r²SCAN": 8.0, "PBEsol": 7.1, "RPBE": 7.1, "spread": 0.9}, "400 °C": {"r²SCAN": 10.5, "PBEsol": 9.9, "RPBE": 9.9, "spread": 0.6}}, "in_r²SCAN": {"with_no_vacancy": {"distance_from_the_site_Å": 0.1, "neighbours": {"N": {"count": 7, "shortest_Å": 2.32, "mean_Å": 2.5}, "Ta": {"count": 11, "shortest_Å": 3.03, "mean_Å": 3.42}}, "charge_e": 1.76, "volume_Å³": 16.7, "moment_μB": 0.0}, "at_the_start": {"neighbours": {"N": {"count": 7, "shortest_Å": 2.22, "mean_Å": 2.52}, "Ta": {"count": 14, "shortest_Å": 3.13, "mean_Å": 3.67}}, "charge_e": 1.91, "volume_Å³": 17.4, "moment_μB": 0.0, "atoms_near": "N -1.16 1.79 -0.64; N 0.07 -1.26 2.01; N -0.72 -2.20 -0.59; N 0.62 1.63 1.84; N 1.91 1.52 -0.83; N 2.12 -1.48 -0.66; N 0.07 -0.28 -2.81; Ta 0.81 -2.94 0.68; Ta 0.27 3.05 -1.30; Ta -1.51 1.29 -2.76; Ta 1.06 0.20 3.24; N -2.72 -0.02 2.12; Ta 2.30 2.36 1.02; Ta -1.38 -1.90 -2.57; Ta 1.67 1.20 -2.92"}, "at_the_top": {"neighbours": {"N": {"count": 8, "shortest_Å": 2.17, "mean_Å": 2.73}, "Ta": {"count": 14, "shortest_Å": 3.29, "mean_Å": 3.69}}, "charge_e": 1.95, "volume_Å³": 18.0, "moment_μB": 0.0, "atoms_near": "N -0.45 1.91 -0.93; N 0.05 -2.20 -0.86; N 0.71 -1.28 1.85; N 1.25 1.61 1.60; N -1.99 0.01 1.91; N 0.71 -0.25 -3.07; N 2.58 1.54 -1.09; N -2.74 -1.68 0.09; N -2.15 -0.30 -2.41; N 2.83 -1.41 -0.78; Ta 1.53 -2.87 0.52; Ta -1.03 -1.37 2.85; Ta -0.83 1.38 -3.01; Ta 1.71 0.24 3.01; Ta -0.73 -1.87 -2.84; Ta 1.02 3.07 -1.52; N -1.52 2.89 1.51"}, "moving_most_across_the_top": "the guest", "at_the_end": {"neighbours": {"N": {"count": 9, "shortest_Å": 2.17, "mean_Å": 2.68}, "Ta": {"count": 12, "shortest_Å": 3.21, "mean_Å": 3.54}}, "charge_e": 1.91, "volume_Å³": 17.4, "moment_μB": 0.0}, "jump_Å": 1.58, "neighbours_left_behind": 8, "other_atoms_that_moved_over_1_Å": ["N 1.1"], "band": [[0.0, 0.0], [0.0, 0.0], [0.2, 0.11], [0.7, 0.35], [1.2, 0.07], [1.5, -0.14], [1.6, -0.22], [1.6, -0.34]], "moved_with_spin": false, "rise_in_the_cell's_pressure_from_start_to_top_GPa": -0.09, "estimated_change_at_a_relaxed_volume_eV": {"barrier": 0.01}}}, {"hop": 2, "cell": 1, "between_sites_of": "Ta", "no_barrier": "From both sites the guest relaxed to within 1 Å of one place, so it makes no hop between them.", "no_binding": "The guest's places with and without the vacancy are 2.2 Å apart, so the difference between two sites would count as binding.", "doubts": ["At the start, the guest lies over 1 Å from its place in the hop of the host's own atom."], "substitution_energy_eV": {"r²SCAN": 0.08, "PBEsol": 0.24, "RPBE": 0.03}, "barrier_of_the_host's_own_atom_eV": {"r²SCAN": 0.24, "PBEsol": 0.23, "RPBE": 0.36}, "vacancy's_formation_energy_with_no_guest_eV": {"r²SCAN": 3.36, "PBEsol": 3.97, "RPBE": 2.84}, "host_settled_by_eV": {"r²SCAN": 0.04}, "in_r²SCAN": {"with_no_vacancy": {"distance_from_the_site_Å": 0.2, "neighbours": {"N": {"count": 5, "shortest_Å": 2.34, "mean_Å": 2.51}, "Ta": {"count": 11, "shortest_Å": 3.03, "mean_Å": 3.45}}, "charge_e": 1.59, "volume_Å³": 19.0, "moment_μB": 0.0}, "at_the_start": {"neighbours": {"N": {"count": 6, "shortest_Å": 2.29, "mean_Å": 2.48}, "Ta": {"count": 10, "shortest_Å": 3.27, "mean_Å": 3.71}}, "charge_e": 1.99, "volume_Å³": 19.4, "moment_μB": 0.0, "atoms_near": "N -0.50 0.60 2.16; N 0.90 -1.30 -1.69; N 1.43 1.94 0.52; N -2.23 0.90 -0.82; N -0.21 -2.51 0.59; N 2.49 -0.54 0.94; Ta -0.47 -2.90 -1.43; Ta 0.92 2.07 2.43; N -1.40 -1.54 -2.65; Ta 3.28 1.17 0.15; Ta 2.31 -0.68 -2.67; Ta -2.25 0.22 -2.80"}}}, {"hop": 3, "cell": 3, "between_sites_of": "Ta", "no_binding": "The guest's places with and without the vacancy are 1.5 Å apart, so the difference between two sites might count as binding.", "doubts": ["At the start, the guest lies over 1 Å from its place in the hop of the host's own atom."], "barrier_eV": {"r²SCAN": 0.07, "PBEsol": 0.13, "RPBE": 0.0}, "end_over_start_eV": {"r²SCAN": -0.1, "PBEsol": 0.0, "RPBE": -0.21}, "substitution_energy_eV": {"r²SCAN": 1.42, "PBEsol": 1.24, "RPBE": 1.2}, "barrier_of_the_host's_own_atom_eV": {"r²SCAN": 0.69, "PBEsol": 0.67, "RPBE": 0.8}, "vacancy's_formation_energy_with_no_guest_eV": {"r²SCAN": 1.88, "PBEsol": 2.37, "RPBE": 1.44}, "log10_of_the_hop's_rate_per_s": {"100 °C": {"r²SCAN": 12.0, "PBEsol": 11.2, "RPBE": 12.9, "spread": 1.7}, "400 °C": {"r²SCAN": 12.6, "PBEsol": 12.2, "RPBE": 13.1, "spread": 0.9}}, "in_r²SCAN": {"with_no_vacancy": {"distance_from_the_site_Å": 0.2, "neighbours": {"N": {"count": 6, "shortest_Å": 2.27, "mean_Å": 2.52}, "Ta": {"count": 12, "shortest_Å": 2.99, "mean_Å": 3.5}}, "charge_e": 1.6, "volume_Å³": 18.2, "moment_μB": 0.0}, "at_the_start": {"neighbours": {"N": {"count": 7, "shortest_Å": 2.27, "mean_Å": 2.54}, "Ta": {"count": 11, "shortest_Å": 3.11, "mean_Å": 3.64}}, "charge_e": 1.94, "volume_Å³": 17.9, "moment_μB": 0.0, "atoms_near": "N -1.07 1.28 1.54; N 0.30 -1.11 2.04; N 0.78 0.47 -2.18; N 1.57 1.91 0.38; N 2.16 -1.42 -0.77; N -2.03 1.44 -1.29; N -1.86 -2.12 0.23; Ta 1.10 -1.38 -2.56; Ta -0.51 0.17 3.20; Ta -0.89 1.04 -2.99; Ta -0.73 -2.69 1.77; Ta 0.25 2.77 1.92"}, "at_the_top": {"neighbours": {"N": {"count": 6, "shortest_Å": 2.3, "mean_Å": 2.51}, "Ta": {"count": 10, "shortest_Å": 3.18, "mean_Å": 3.58}}, "charge_e": 1.95, "volume_Å³": 18.3, "moment_μB": 0.0, "atoms_near": "N 0.22 0.31 -2.27; N -0.14 -1.19 2.00; N 1.18 2.02 0.23; N -1.49 1.22 1.37; N 1.74 -1.53 -1.01; N -2.32 -2.17 0.04; Ta 0.56 -1.51 -2.74; Ta -1.00 0.14 3.07; N -2.58 1.41 -1.45; Ta -0.23 2.77 1.77; N 3.06 -0.04 1.34; Ta -1.23 -2.70 1.61; Ta -1.41 0.95 -3.08; Ta 0.65 3.34 -1.05"}, "moving_most_across_the_top": "the guest", "at_the_end": {"neighbours": {"N": {"count": 6, "shortest_Å": 2.31, "mean_Å": 2.44}, "Ta": {"count": 10, "shortest_Å": 3.24, "mean_Å": 3.52}}, "charge_e": 1.94, "volume_Å³": 17.9, "moment_μB": 0.0}, "jump_Å": 1.12, "neighbours_left_behind": 5, "other_atoms_that_moved_over_1_Å": [], "band": [[0.0, 0.0], [0.1, 0.01], [0.4, 0.04], [0.5, 0.05], [0.7, 0.03], [1.0, -0.07], [1.1, -0.11]], "moved_with_spin": false, "rise_in_the_cell's_pressure_from_start_to_top_GPa": 0.58, "estimated_change_at_a_relaxed_volume_eV": {"barrier": -0.03}}}, {"hop": 4, "cell": 3, "between_sites_of": "Ta", "left_the_site": "With no vacancy beside it, the guest slid 2.3 Å off the site.", "doubts": ["At the start, the guest lies over 1 Å from its place in the hop of the host's own atom."], "barrier_eV": {"r²SCAN": 3.15, "PBEsol": 3.24, "RPBE": 2.75}, "end_over_start_eV": {"r²SCAN": 0.57, "PBEsol": 0.87, "RPBE": 0.54}, "substitution_energy_eV": {"r²SCAN": -1.87, "PBEsol": -1.82, "RPBE": -1.61}, "binding_to_the_vacancy_eV": {"r²SCAN": -0.48, "PBEsol": -0.53, "RPBE": -0.33}, "activation_over_the_host's_own_atom_eV": {"r²SCAN": 2.24, "PBEsol": 2.37, "RPBE": 1.8}, "barrier_of_the_host's_own_atom_eV": {"r²SCAN": 1.38, "PBEsol": 1.4, "RPBE": 1.28}, "vacancy's_formation_energy_with_no_guest_eV": {"r²SCAN": 1.38, "PBEsol": 1.85, "RPBE": 1.02}, "log10_of_the_hop's_rate_per_s": {"100 °C": {"r²SCAN": -29.6, "PBEsol": -30.9, "RPBE": -24.3, "spread": 6.6}, "400 °C": {"r²SCAN": -10.4, "PBEsol": -11.1, "RPBE": -7.5, "spread": 3.6}}, "in_r²SCAN": {"with_no_vacancy": {"distance_from_the_site_Å": 2.3, "neighbours": {"N": {"count": 7, "shortest_Å": 2.37, "mean_Å": 2.61}, "Ta": {"count": 13, "shortest_Å": 3.1, "mean_Å": 3.72}}, "charge_e": 1.86, "volume_Å³": 18.6, "moment_μB": 0.0}, "at_the_start": {"neighbours": {"N": {"count": 7, "shortest_Å": 2.4, "mean_Å": 2.61}, "Ta": {"count": 12, "shortest_Å": 3.16, "mean_Å": 3.68}}, "charge_e": 1.87, "volume_Å³": 18.6, "moment_μB": 0.0, "atoms_near": "N 2.34 0.12 0.49; N -1.00 -1.07 -2.03; N 0.66 2.28 -0.99; N -1.23 -2.15 0.80; N -0.58 1.08 2.32; N -2.24 1.16 -0.75; N 1.57 -2.25 -1.03; Ta -1.74 -1.00 2.45; Ta -0.39 -2.91 -1.20; Ta 2.47 2.04 0.06; Ta -1.19 2.21 -2.16"}, "at_the_top": {"neighbours": {"N": {"count": 6, "shortest_Å": 2.2, "mean_Å": 2.48}, "Ta": {"count": 11, "shortest_Å": 2.95, "mean_Å": 3.52}}, "charge_e": 1.8, "volume_Å³": 17.4, "moment_μB": 0.0, "atoms_near": "N 1.26 1.38 1.17; N -1.42 -0.65 1.58; N -1.11 -1.49 -1.40; N -0.10 0.96 -2.38; N 1.99 -0.49 -1.57; Ta 1.95 1.63 -1.50; N 1.06 -2.28 1.59; Ta -2.83 -1.03 0.00; Ta 0.42 -1.19 -2.76; N -2.85 1.37 -0.69; N -1.45 2.07 2.12; Ta 0.34 1.49 2.97; N 0.78 3.17 -0.81; N 1.40 -0.29 3.08; Ta -0.35 -1.61 3.02; Ta -2.10 0.94 -2.62; Ta 2.90 0.53 1.88"}, "moving_most_across_the_top": "the guest", "at_the_end": {"neighbours": {"N": {"count": 7, "shortest_Å": 2.23, "mean_Å": 2.57}, "Ta": {"count": 11, "shortest_Å": 3.09, "mean_Å": 3.49}}, "charge_e": 1.85, "volume_Å³": 17.9, "moment_μB": 0.0}, "jump_Å": 5.51, "neighbours_left_behind": 18, "other_atoms_that_moved_over_1_Å": [], "band": [[0.0, 0.0], [0.3, 0.26], [1.3, 0.9], [1.8, 1.11], [2.1, 1.43], [2.6, 1.68], [3.3, 2.36], [4.0, 3.18], [4.7, 2.34], [5.2, 1.01], [5.5, 0.64]], "other_bands'_tops_eV": ["3.18"], "moved_with_spin": false, "rise_in_the_cell's_pressure_from_start_to_top_GPa": 1.77, "estimated_change_at_a_relaxed_volume_eV": {"barrier": -0.16}}}], "run_times": ["r²SCAN relaxations and elastic bands in our DFT code, for a hop into a vacancy, 4 runs (116 atoms): 47 to 61 s each on one H200.", "searches for lower electronic states, and single points in r²SCAN, PBEsol and RPBE, in our DFT code, 5 runs (116 to 117 atoms): 42 to 170 s each on one H200.", "a search for paths on the learned potential PET-MAD-S 1.6, 4 runs (116 atoms): 57 to 804 s each on 4 vCPUs (AMD EPYC).", "r²SCAN relaxations and elastic bands in our DFT code, for a hop into a vacancy, 4 runs (116 atoms): 348 to 2,554 s each on 16 vCPUs (AMD EPYC, Intel Xeon).", "searches for lower electronic states, and single points in r²SCAN, PBEsol and RPBE, in our DFT code, 9 runs (116 to 117 atoms): 1,599 to 10,028 s each on 16 vCPUs (AMD EPYC, Intel Xeon, Intel Xeon 6975P-C).", "r²SCAN relaxations in our DFT code, of a guest on the host's site, 4 runs (117 atoms): 265 to 468 s each on 8 vCPUs (AMD EPYC, Intel Xeon).", "r²SCAN relaxation of an element's crystal in our DFT code, 2 runs (1 to 4 atoms): 11 to 338 s each on 8 vCPUs (AMD EPYC).", "PBEsol relaxation of an element's crystal in our DFT code, 2 runs (1 to 4 atoms): 8 to 19 s each on 8 vCPUs (AMD EPYC).", "RPBE relaxation of an element's crystal in our DFT code, 2 runs (1 to 4 atoms): 9 to 20 s each on 8 vCPUs (AMD EPYC).", "searches for lower electronic states, and single points in r²SCAN, PBEsol and RPBE, in our DFT code, 2 runs (117 atoms): 46 to 49 s each on one H100."]}